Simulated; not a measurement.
{"formula": "Ba3Au2In3", "space_group": "Cmcm", "property": "optical response and colour of a metal", "method": {"name": "r²SCAN", "program": "dft", "known_error": "In our tests on 21 metals, its reflectance near 633 nm missed the measured one by 4 percentage points in the median, but by 19 to 28 in copper, TiN and AuAl₂, and in an earlier test by 38 in VN."}, "notes": ["The spectrum is that of independent particles, without local fields or spin–orbit coupling. The free electrons' damping isn't calculated, but taken as 0.1 eV. The transitions between bands are smeared by 0.1 eV, and their lifetimes, which would smooth peaks and dips, are left out.", "A reflectance is a flat surface's at normal incidence, and the colour is that of its mirror reflection in daylight. They and ε are means over polarisations. The film is free-standing and has that mean ε, and the sunlight is AM1.5G. The sphere is far smaller than the wavelength, and a value for a range is a mean over photon energy. The dip is the lowest clear local minimum from 390 to 750 nm, and its place is only rough.", "r²SCAN puts the filled d bands of Au too high, so any transitions from them begin too low, in a true metal by some tenths of an eV.", "The lowest plasmon is taken as the first energy at which ε₁ rises through zero with an ε₂ under 2, or under 5 if that zero is sharp. The strongest peak of energy loss can lie far higher. Over 8 eV ε₁ often grazes zero, so the plasmon can be many eV wide, and another zero could have counted. Its energy hasn't been tested against measurement."], "values": {"unscreened_plasma_energy_of_free_electrons_eV": 2.84, "least_unscreened_plasma_energy_over_polarisations_eV": 2.49, "polarisation_of_plasmon_and_onset": "along a", "lowest_plasmon_eV": 9.37, "interband_onset_eV": null, "reflectance_percent": {"450 nm": 46, "550 nm": 44, "633 nm": 47, "650 nm": 46}, "permittivity_at_633_nm": {"ε1": -0.25, "ε2": 13}, "dip_in_reflectance": {"wavelength_nm": 510, "reflectance_percent": 43}, "interband_ε2": {"0.5 eV": 58, "0.75 eV": 35, "1 eV": 28, "1.25 eV": 18, "1.5 eV": 14, "2 eV": 13, "3 eV": 11, "5 eV": 4.5}, "plasmonic_quality_−ε1/ε2_at_633_nm": 0.02, "colour_CIELAB": {"L*": 73, "a*": 3, "b*": 0, "C*": 3}, "sunlight_absorbed_by_an_opaque_piece_percent": 46, "daylight_through_a_10_nm_film_percent": 36, "width_of_hyperbolic_range_eV": 0.0, "absorption_of_a_small_sphere_in_water_um2_per_um3": {"400 to 700 nm": 21, "700 to 1350 nm": 8.5}, "mean_interband_ε2_from_800_to_2500_nm": 28}, "structure": {"cell": {"a": 4.767, "b": 12.193, "c": 17.896}, "sites": [["Ba", "4c", 0, 0.1654, 0.25], ["Ba", "8f", 0, 0.4563, 0.1062], ["Au", "8f", 0, 0.254, 0.6145], ["In", "4c", 0, 0.871, 0.25], ["In", "8f", 0, 0.1729, 0.0363]], "relaxed_in": "r²SCAN", "starting_structure": "a calculated one from the Alexandria database"}, "ground_state": {"method": "r²SCAN", "program": "dft", "energy_above_hull_meV_per_atom": 65, "magnetic_order": "none"}, "notes_on_the_results": {"notes": ["The free electrons' plasma energy is 2.84 eV (3.3 along a, 2.6 along b and 2.5 along c). The plasmon is given for light polarised along a, where the crystal conducts best. That polarisation's ε₁ first rises through zero at 2.16 eV, but with an ε₂ of 11 that is too damped to count as a plasmon. The lowest zero that is sharp, or has little loss, is the plasmon at 9.37 eV.", "For light polarised along a, the ε₂ of the transitions between bands is already over 1 at 0.3 eV, the lowest energy that is looked at, so no onset is given. A clear window, in which it stays under 1 just above the plasmon, is looked for only where the plasmon lies under 5 eV.", "At 633 nm, by axis, ε is −0.20 + 12i along a, −1.7 + 15i along b and 1.1 + 11i along c. Depending on the polarisation, it reflects 46% along a, 52% along b and 42% along c, a contrast of 9 points by the unrounded values.", "The absorption of a small sphere of it in water has no strong, clear peak between 0.5 and 5 eV, but rises to 98 μm² per μm³ by 5 eV. The sphere's plasmon needs ε₁ near −3.5 and a small ε₂.", "From 1.73 eV to 2.44 eV, ε₁ is negative for one polarisation and positive for another, and that is the widest of several such stretches. But to count as hyperbolic it has to be larger in size than ε₂ in both, and no such range is 0.05 eV wide. Within that stretch it comes nearest at 2.12 eV, where ε is −0.34 + 11i along a, −4.0 + 11i along b and 2.2 + 13i along c."]}, "run_times": {"this_property": ["r²SCAN single point with independent-particle optics (16 atoms, 120 k-points, 60-point k-mesh for the optics, 279 bands, k·p interpolation between the k-points): 88 s on 16 vCPUs (AMD EPYC)."]}}